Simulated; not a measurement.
{"formula": "BaGd2O4", "space_group": "Pnma", "property": "band gap", "method": {"name": "HSE06, without phonons or spin–orbit coupling", "program": "dft"}, "notes": ["HSE06 with spin–orbit coupling isn't set up here for magnets.", "The remaining notes are on the crystal's structure and ground state.", "r²SCAN can choose the wrong magnetic order, or give one to a crystal that really has none."], "structure": {"cell": {"a": 10.5, "b": 3.514, "c": 12.259}, "sites": [["Ba", "4c", 0.2475, 0.25, 0.1483], ["Gd", "4c", 0.076, 0.25, 0.3887], ["Gd", "4c", 0.0773, 0.25, 0.8897], ["O", "4c", 0.071, 0.25, 0.575], ["O", "4c", 0.2897, 0.25, 0.8361], ["O", "4c", 0.3816, 0.25, 0.5187], ["O", "4c", 0.4826, 0.25, 0.2829]], "relaxed_in": "r²SCAN", "starting_structure": "a calculated one from the Materials Project"}, "values": {"band_gap_eV": 4.68, "gap_type": "direct", "valence_top_at": "Γ", "conduction_bottom_at": "Γ", "least_direct_gap_eV": 4.68, "band_gap_with_spin_orbit_eV": null}, "ground_state": {"method": "r²SCAN", "program": "dft", "energy_above_hull_meV_per_atom": 0, "band_gap_eV": 3.64, "magnetic_order": "antiferromagnetic"}, "notes_on_the_results": {"notes": ["The remaining notes are on the crystal's structure and ground state.", "An estimate puts this formula's other structure higher. It rests on a stored DFT result in the DFT code's r²SCAN."], "on_the_method": {"known_error": "In our tests on crystals other than halides to which it gave 4 to 6 eV, HSE06 missed 14 measured band gaps by 0.4 eV on average, nearly always too narrow, and 28 edges of absorption by as much, either way."}}, "run_times": {"this_property": ["HSE06 single point (28 atoms, 12 k-points, spin-polarised): 7.8 min on 16 vCPUs (Intel Xeon)."]}}